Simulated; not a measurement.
{"formula": "Pd3Au3Te8", "space_group": "R-3m", "property": "optical response and colour of a metal", "method": {"name": "r²SCAN+rVV10", "program": "dft", "known_error": "In our tests on 21 metals, its reflectance near 633 nm missed the measured one by 4 percentage points in the median, but by 19 to 28 in copper, TiN and AuAl₂, and in an earlier test by 38 in VN."}, "notes": ["The spectrum is that of independent particles, without local fields or spin–orbit coupling. The free electrons' damping isn't calculated, but taken as 0.1 eV. The transitions between bands are smeared by 0.1 eV, and their lifetimes, which would smooth peaks and dips, are left out.", "A reflectance is a flat surface's at normal incidence, and the colour is that of its mirror reflection in daylight. They and ε are means over polarisations. The film is free-standing and has that mean ε, and the sunlight is AM1.5G. The sphere is far smaller than the wavelength, and a value for a range is a mean over photon energy. The dip is the lowest clear local minimum from 390 to 750 nm, and its place is only rough.", "r²SCAN+rVV10 puts the filled d bands of Au too high, so any transitions from them begin too low, in a true metal by some tenths of an eV.", "The lowest plasmon is taken as the first energy at which ε₁ rises through zero with an ε₂ under 2, or under 5 if that zero is sharp. The strongest peak of energy loss can lie far higher. Over 8 eV ε₁ often grazes zero, so the plasmon can be many eV wide, and another zero could have counted. Its energy hasn't been tested against measurement."], "structure": {"cell": {"a": 8.063, "c": 19.85}, "sites": [["Pd", "9d", 0.5, 0, 0.5], ["Au", "3a", 0, 0, 0], ["Au", "6c", 0, 0, 0.3733], ["Te", "6c", 0, 0, 0.2375], ["Te", "18h", 0.1533, 0.8467, 0.0904]], "relaxed_in": "r²SCAN+rVV10", "starting_structure": "a calculated one from the Alexandria database"}, "values": {"unscreened_plasma_energy_of_free_electrons_eV": 3.03, "polarisation_of_plasmon_and_onset": "none, as they are those of the mean ε", "lowest_plasmon_eV": 15.97, "interband_onset_eV": null, "reflectance_percent": {"450 nm": 56, "550 nm": 53, "633 nm": 49, "650 nm": 50}, "permittivity_at_633_nm": {"ε1": -1.1, "ε2": 13}, "dip_in_reflectance": {"wavelength_nm": 620, "reflectance_percent": 48}, "interband_ε2": {"0.5 eV": 75, "0.75 eV": 52, "1 eV": 36, "1.25 eV": 29, "1.5 eV": 22, "2 eV": 14, "3 eV": 7.4, "5 eV": 6.9}, "plasmonic_quality_−ε1/ε2_at_633_nm": 0.09, "colour_CIELAB": {"L*": 78, "a*": -3, "b*": -3, "C*": 5}, "sunlight_absorbed_by_an_opaque_piece_percent": 40, "daylight_through_a_10_nm_film_percent": 29, "width_of_hyperbolic_range_eV": 0.0, "absorption_of_a_small_sphere_in_water_um2_per_um3": {"400 to 700 nm": 24, "700 to 1350 nm": 5.9}, "mean_interband_ε2_from_800_to_2500_nm": 40}, "ground_state": {"method": "r²SCAN+rVV10", "program": "dft", "energy_above_hull_meV_per_atom": 85, "magnetic_order": "none"}, "notes_on_the_results": {"notes": ["The free electrons' plasma energy is 3.03 eV (3.0 across c and 3.1 along c). The mean ε₁ first rises through zero at 3.76 eV, but with an ε₂ of 3.9 that is too damped to count as a plasmon. With such a loss a zero counts only if its width is under a fifth of its energy, and this one's width is 1.10 eV. The lowest zero that is sharp, or has little loss, is the plasmon at 15.97 eV.", "Up to 8 eV, the mean ε₂ of the transitions between bands has local peaks of 16 at 2.3 eV and 7.2 at 5.2 eV. It is already over 1 at 0.3 eV, the lowest energy that is looked at, so no onset is given. A clear window, in which it stays under 1 just above the plasmon, is looked for only where the plasmon lies under 5 eV.", "At 633 nm, depending on the polarisation, it reflects 47% across c and 51% along c, a contrast of 3 points by the unrounded values.", "Between 0.5 and 5 eV, a small sphere of it in water absorbs with its most prominent peak at 3.53 eV, where its cross-section for each volume is 72 μm² per μm³ and ε is −2.0 + 4.5i for the polarisation that absorbs most. The sphere's plasmon needs ε₁ near −3.5 and a small ε₂.", "From 5.22 eV to 6.36 eV, ε₁ is negative for one polarisation and positive for another, and that is the widest of several such stretches. But to count as hyperbolic it has to be larger in size than ε₂ in both, and no such range is 0.05 eV wide. Within that stretch it comes nearest at 5.59 eV, where ε is 1.3 + 6.8i across c and −1.4 + 7.0i along c."]}, "run_times": {"this_property": ["r²SCAN+rVV10 single point with independent-particle optics (14 atoms, 6×6×6 k-mesh, 239 bands, k·p interpolation between the k-points): 86 s on 16 vCPUs (Intel Xeon)."]}}